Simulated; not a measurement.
{"formula": "AgZnPO4", "space_group": "P2_1/c", "property": "point defect", "of": {"defect": "Zn on Ag's site"}, "method": {"name": "r²SCAN supercell at one k-point, searched from several starting structures in PBEsol, relaxed in VASP, given its energies by single points in our DFT code, corrected for its size, and set against HSE06's band edges", "program": "VASP 6.6.1 for the supercells' structures, with our DFT code for their energies, our DFT code for the band edges and the permittivity, and pydefect 0.10.1 for the correction", "known_error": "This sort of defect wasn't checked systematically, but donors' levels deeper than 0.1 eV were 0.4 eV from measured ones on average, and anion vacancies' 0.6 eV; formation energies were 0.5 eV off for Schottky and Frenkel pairs, nearly all in halides, and a like calculation of neutral oxygen vacancies was 0.8 eV off. All those tests but the oxygen vacancies' had VASP's energies for the supercells, and not our DFT code's. The cells weren't relaxed again in our DFT code, which would usually change the energies only slightly."}, "notes": ["Charges from +1 to −1 were calculated, in a supercell of 112 atoms whose images lie 12.5 Å apart. There, at one mean-value k-point, away from Γ, VASP relaxed eleven defect structures with PBEsol, and then, with r²SCAN, the best at each charge that the defect held. A relaxation stops, often at its first step in the second functional, once it is predicted to gain under 4 meV more in the first or 8 meV in the second, and that gain is counted. One that runs out of steps may have up to 50 meV left. The size correction (after Kumagai and Oba) uses a static permittivity of 5.9 to 7.4 by axis.", "The remaining notes are on the crystal's structure and ground state.", "r²SCAN puts Cu's and Ag's filled d levels too high, so such a compound's gap is typically 0.8 to 1.5 eV too narrow, and can close."], "caution": "Some of these results are doubtful; see the notes after them.", "values": {"host_band_gap_eV": 3.59, "stable_charges": [1, 0], "further_charges_may_be_stable": true, "transition_levels": [{"charges": "+1/0", "above_valence_band_eV": null, "below_conduction_band_eV": null}], "formation_energy_with_fermi_level_at_valence_band_top_eV": {"+1": -0.81, "0": null, "-1": 5.93}, "formation_energy_with_fermi_level_in_mid_gap_eV": 0.98, "growth_for_these_energies": {"favours_the_defect": "most", "chemical_potentials_from_elements_at_0_K_eV": {"Zn": -2.53, "Ag": 0.0}, "in_equilibrium_with": ["elemental Ag", "solid Zn₃(PO₄)₂ from the Materials Project"]}, "opposite_growth": {"chemical_potentials_from_elements_at_0_K_eV": {"Zn": -2.8, "Ag": -0.04}, "in_equilibrium_with": ["O₂ gas at 1000 K and 1 bar", "solid Ag₃PO₄ (structure by analogy)", "solid Zn₂P₂O₇ from the Materials Project"], "adds_to_formation_energy_eV": 0.23}, "unpaired_electrons": {"+1": 0, "0": 1}}, "structure": {"cell": {"a": 5.119, "b": 10.447, "c": 8.871, "beta": 124.08}, "sites": [["Ag", "4e", 0.1705, 0.1058, 0.4843], ["Zn", "4e", 0.3429, 0.6579, 0.5262], ["P", "4e", 0.3853, 0.1059, 0.2066], ["O", "4e", 0.0709, 0.1221, 0.1905], ["O", "4e", 0.3509, 0.671, 0.1155], ["O", "4e", 0.351, 0.1645, 0.0377], ["O", "4e", 0.4771, 0.5371, 0.7237]], "relaxed_in": "r²SCAN", "starting_structure": "a measured one from the Crystallography Open Database"}, "ground_state": {"method": "r²SCAN", "program": "our DFT code", "energy_above_hull_meV_per_atom": 0, "magnetic_order": "none"}, "notes_on_the_results": {"notes": ["Aligned by the mean electrostatic potential, HSE06's valence-band top lies 0.90 eV below r²SCAN's, and its conduction-band bottom 0.47 eV above r²SCAN's, whose gap is 2.22 eV with the supercell's settings. Unless it is said below, a deep level stays put while those edges move, so its depth changes by that edge's shift.", "The formation energies and levels are from single points in our DFT code with r²SCAN, at the same k-point, on the structures that VASP relaxed: the perfect cell's and the defect's at charges of +1 and −1, and also as the trapped electron distorts it. The elements' energies are our DFT code's too, as the chemical potentials are. The structures, the spins, the orbitals that decide which states count and the relaxation that follows a capture are VASP's. So are r²SCAN's own gap and band edges above.", "It isn't known whether the defect can turn negative.", "At a charge of +1, it has 4 O at 2.01 to 2.04 Å, where Ag had 4 O at 2.29 to 2.52 Å, and lies 0.4 Å off the site. At a charge of 0 the defect has the localised electron. 35% of its orbital is on one Zn, with 25% on one Ag and 13% in all on two O nearby. The Zn's 4 bonds to O, of 2.01 to 2.04 Å, lengthen by between 0.12 and 0.42 Å. The Zn moves 0.27 Å relative to those neighbours. Of the atoms that hold it, one Ag and one Zn close from 3.42 to 2.65 Å.", "At a charge of −1 it or the atoms near it can rearrange, but the best such structure that was found misses being stable by 0.25 eV where it comes nearest: it has 1 O at 2.24 Å and 2 Ag at 2.57 to 2.67 Å, where Ag had 4 O at 2.29 to 2.52 Å (of which 3 O are now 2.78 to 3.45 Å away), and lies 1.1 Å off the site.", "The following capture's numbers are only for information, and aren't settled, since the energy of one of its two charges isn't. At a charge of 0 the defect can capture a hole from the valence-band top, which frees 2.90 eV. The atoms then move, by 8.3 amu^½ Å in mass-weighted distance, and give 1.48 eV to phonons, so the emission peaks at 1.43 eV. Of that relaxation, 0.34 eV is the correction for the cell's size, mostly for the ions' polarisation beyond it. The motion and its forces are only those within the cell. By the forces that set off that motion, the phonons' mean energy is 46 meV, and so the Huang–Rhys factor is 32. That makes the band 0.61 eV wide at half its height in the cold, and 0.73 eV at 300 K. The two states' parabolas cross 0.34 eV up, which is the classical barrier to capture without light. Any error in HSE06's gap passes into these energies.", "At a charge of −1 the extra electrons spread widely from each of the search's usual starting structures that settled in PBEsol, whose conduction band lies too low. So four distorted starting structures were relaxed again at a k-point where that band lies 0.79 eV higher. The lowest structure that kept those electrons localised was relaxed in r²SCAN at the usual k-point, and kept them there too.", "At a charge of 0 the electron is loosely trapped. In our tests such ones came out up to 1.1 eV deeper than in HSE06, so that charge's energy and levels aren't settled.", "These numbers aren't settled, and are only for information. With the Fermi level at the valence-band top, the formation energy came out at 2.09 eV at a charge of 0. A localised carrier's energy is from an orbital of the distorted cell without it, and moves with its band edge from r²SCAN to HSE06. Counted from the valence-band top, the runs put the level (+1/0) at 2.90 eV.", "O₂ is taken as no richer than at 1000 K and 1 bar, and all else is at 0 K. With the Fermi level less than 0.81 eV above the valence-band top its energy is below zero, so it would form until it had pushed the Fermi level back.", "Only the nearest neighbours are listed, so longer bonds may be left out. HSE06 often makes so wide a gap too narrow, by a few tenths of an eV or, in the widest, by over 2 eV, so levels may lie further from one edge or both than is given, and one just inside the true gap may be missed. The edges' error also passes into the formation energies of charged states, and of those with a shallow or localised carrier.", "The remaining notes are on the crystal's structure and ground state.", "An estimate puts this formula's other structure higher. It rests on a stored DFT result in our DFT code's r²SCAN+rVV10, shifted by a fit to the scale of our DFT code's r²SCAN. Only the shift depends on a structure that a learned potential relaxed."]}, "run_times": {"this_property": ["Our DFT code, r²SCAN single point (28 atoms, 36 k-points): 16 s on 4 vCPUs (Intel Xeon Platinum 8488C).", "Our DFT code, HSE06 single point with band energies (28 atoms, 45 k-points, bands at 3 k-points): 7.2 min on 16 vCPUs (Intel Xeon).", "Our DFT code, r²SCAN single point with band energies (28 atoms, 72 k-points, bands at 4 k-points): 6 s on 16 vCPUs (AMD EPYC).", "Our DFT code, r²SCAN DFPT Γ-point phonons, permittivity and Born charges with their ground state (28 atoms, 54 k-points, further k-points of its own for the field's response): 3.5 min on 16 vCPUs (AMD EPYC).", "pydefect, finite-size charge corrections, 15 runs: 2 to 4 s each on 4 vCPUs, summing to 39 s.", "Our DFT code, r²SCAN single point, 4 runs (112 atoms, 1 k-point): from 40 s to 97 s (both of those: charged cell) on 4 vCPUs (Intel Xeon), summing to 4.8 min.", "Our DFT code, r²SCAN single point with band energies (28 atoms, 72 k-points, bands at 14 k-points): 46 s on 4 vCPUs (Intel Xeon).", "Its runs, timed or not, include those on the perfect crystal, and any on an element, but not those behind its hull of competing phases."]}}